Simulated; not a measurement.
{"material": "monolayer arsenene on Rh(100)", "family": "contacts to monolayer semiconductors", "design": {"channel": "arsenene", "contact": "Rh", "face": "(100)"}, "system": "monolayer arsenene on Rh(100)", "channel": "arsenene", "contact": "Rh", "contact_structure": "fcc", "contact_face": "(100)", "method": "One unstrained sheet on a slab of the contact, relaxed in r²SCAN+rVV10 by our DFT code, with 0.1 eV of Gaussian smearing, from a structure that the learned potential PET-MAD had chosen and relaxed. The free sheet's HSE06 band edges, with spin–orbit shifts from r²SCAN in VASP, are placed by the electrostatic potential at the sheet's innermost atoms. The values are the cells' weighted mean.", "check_against_measurements": {"summary": "Against published spectra of 18 monolayers on clean conductors (such as those of Bruix et al.), hole barriers were 0.20 eV off (root mean square, and 0.64 at worst), and the change from one channel to another 0.13 eV off, while three monolayer transistors' electron barriers (Xing et al. and Liu et al.) were 0.16 to 0.63 eV under the calculated ones. The change from one contact to another is much less sure: in those spectra it was 0.23 eV off, no better than predicting no change (0.20), and in devices, mostly of thicker flakes that were calculated as one sheet, it was 0.34 eV off against 0.42, a gain that rests on one laboratory's series, with only 5 of 14 large calculated changes measured at half their size or more. One more measured contact gave no result, as its relaxation didn't settle. A later comparison, with one spectrum each of MoSSe, WSSe, PtTe₂, phosphorene, arsenene and PbI₂ (such as that of Sakano et al.), was worse: their hole barriers were 0.38 eV off (0.73 for phosphorene), and a change of channel 0.41 eV, against 0.73 for predicting none. Beyond those, only the dichalcogenides of Mo and W, PtSe₂, InSe and GaSe were compared. The other properties, the metallic compounds and most of the other contacts weren't.", "properties": {"electron barrier": {"bar": "missed, with an error of 0.23 eV in a change of contact in spectra, against 0.20 for predicting no change, though it met the bar in devices and, over all the spectra, for a change of channel", "least_change_taken_as_resolved": "0.45 eV"}, "hole barrier": {"bar": "missed, with an error of 0.23 eV in a change of contact in spectra, against 0.20 for predicting no change, though it met the bar in devices and, over all the spectra, for a change of channel", "least_change_taken_as_resolved": "0.45 eV"}}, "failed": {"a barrier's change between two contacts, against spectra": "an error in a change of 0.23 eV, against a bar of 0.40 and 0.20 for predicting no change, though it beat that against devices"}}, "limits": "This is an ideal, clean and static contact to an undoped sheet, unlike a metal that is evaporated straight onto one. The free sheet's edges are moved rigidly, which leaves out the contact's screening of the gap and the mixing of their states. Barriers read from transistors can be far lower. Only pure Fe, Co and Ni have spin, and no charge density wave is looked for, though a contact's free top layer can relax into one. The sheet can shift one thin slab's work function by up to about 0.3 eV.", "caution": "Some of these results are doubtful; see the notes after them.", "definitions": "The electron barrier is the sheet's conduction edge less the Fermi level, and the hole barrier the Fermi level less its valence edge. The spacing is between the two facing planes of atoms. The work of separation parts the two without letting either relax.", "free_sheet": {"structure": "buckled honeycomb", "lattice_A": [3.559, 3.559], "ionisation_energy_eV": 5.683, "electron_affinity_eV": 3.578}, "values": {"electron_barrier_eV": 0.961, "hole_barrier_eV": 1.144, "work_function_of_slab_underside_eV": 5.194, "vacuum_level_change_on_adding_sheet_eV": -0.548, "rigid_work_of_separation_J_per_m2": 2.725, "spacing_between_outer_planes_A": 2.027}, "cells": [{"contact_thickness": "5 planes", "contact_strains": [0.0295, -0.0094], "area_A2": 109.72, "weight": 0.5, "values": {"electron_barrier_eV": 0.964, "hole_barrier_eV": 1.14, "work_function_of_slab_underside_eV": 5.203, "vacuum_level_change_on_adding_sheet_eV": -0.529, "rigid_work_of_separation_J_per_m2": 2.578, "spacing_between_outer_planes_A": 2.057}, "largest_force_eV_per_A": 0.057, "structure_from_learned_potential": {"cell_A": [[0.0, 6.165, 0.0], [-17.797, 0.0, 0.0], [0.0, 0.0, 25.123]], "symbols": ["As", "As", "As", "As", "As", "As", "As", "As", "As", "As", "As", "As", "As", "As", "As", "As", "As", "As", "As", "As", "Rh", "Rh", "Rh", "Rh", "Rh", "Rh", "Rh", "Rh", "Rh", "Rh", "Rh", "Rh", "Rh", "Rh", "Rh", "Rh", "Rh", "Rh", "Rh", "Rh", "Rh", "Rh", "Rh", "Rh", "Rh", "Rh", "Rh", "Rh", "Rh", "Rh", "Rh", "Rh", "Rh", "Rh", "Rh", "Rh", "Rh", "Rh", "Rh", "Rh", "Rh", "Rh", "Rh", "Rh", "Rh", "Rh", "Rh", "Rh", "Rh", "Rh", "Rh", "Rh", "Rh", "Rh", "Rh", "Rh", "Rh", "Rh", "Rh", "Rh", "Rh", "Rh", "Rh", "Rh", "Rh", "Rh", "Rh", "Rh", "Rh", "Rh", "Rh", "Rh", "Rh", "Rh", "Rh"], "positions_A": [[-30.508, 5.363, 16.489], [-28.7, 6.416, 17.884], [-32.197, 8.409, 16.459], [-30.411, 9.491, 17.886], [-26.842, 5.365, 16.642], [-25.153, 6.417, 18.123], [-28.568, 8.493, 16.44], [-26.953, 9.49, 18.08], [-23.378, 5.421, 16.667], [-21.614, 6.442, 18.057], [-25.16, 8.46, 16.745], [-23.361, 9.514, 18.044], [-19.867, 5.362, 16.688], [-17.925, 6.392, 17.815], [-21.612, 8.501, 16.578], [-19.851, 9.466, 18.055], [-16.064, 5.51, 16.22], [-14.384, 6.442, 17.962], [-18.104, 8.513, 16.57], [-16.192, 9.572, 17.73], [-2.372, 4.931, 14.412], [-1.187, 2.457, 14.395], [0.002, -0.015, 14.41], [-4.727, 3.699, 14.471], [-3.558, 1.234, 14.43], [-8.305, 4.936, 14.426], [-7.114, 2.466, 14.426], [-5.932, -0.003, 14.431], [-10.68, 3.707, 14.408], [-9.498, 1.248, 14.452], [-14.243, 4.923, 14.471], [-13.056, 2.465, 14.424], [-11.855, 0.007, 14.394], [-16.618, 3.703, 14.435], [-15.45, 1.216, 14.455], [-1.78, 0.616, 12.581], [-0.593, 4.316, 12.581], [-17.204, 1.85, 12.581], [-4.153, 5.549, 12.581], [-2.966, 3.082, 12.581], [-7.712, 0.616, 12.581], [-6.526, 4.316, 12.581], [-5.339, 1.85, 12.581], [-10.085, 5.549, 12.581], [-8.898, 3.082, 12.581], [-13.644, 0.616, 12.581], [-12.458, 4.316, 12.581], [-11.272, 1.85, 12.581], [-16.017, 5.549, 12.581], [-14.831, 3.082, 12.581], [-1.186, 2.466, 10.694], [-17.797, 0.0, 10.694], [-16.611, 3.699, 10.694], [-3.559, 1.233, 10.694], [-2.373, 4.932, 10.694], [-7.119, 2.466, 10.694], [-5.932, 0.0, 10.694], [-4.746, 3.699, 10.694], [-9.492, 1.233, 10.694], [-8.305, 4.932, 10.694], [-13.051, 2.466, 10.694], [-11.865, 0.0, 10.694], [-10.678, 3.699, 10.694], [-15.424, 1.233, 10.694], [-14.238, 4.932, 10.694], [-0.593, 4.316, 8.793], [-17.204, 1.85, 8.793], [-16.017, 5.549, 8.793], [-2.966, 3.082, 8.793], [-1.78, 0.616, 8.793], [-6.526, 4.316, 8.793], [-5.339, 1.85, 8.793], [-4.153, 5.549, 8.793], [-8.898, 3.082, 8.793], [-7.712, 0.616, 8.793], [-12.458, 4.316, 8.793], [-11.272, 1.85, 8.793], [-10.085, 5.549, 8.793], [-14.831, 3.082, 8.793], [-13.644, 0.616, 8.793], [0.0, 0.0, 7.0], [-16.611, 3.699, 7.0], [-15.424, 1.233, 7.0], [-2.373, 4.932, 7.0], [-1.186, 2.466, 7.0], [-5.932, 0.0, 7.0], [-4.746, 3.699, 7.0], [-3.559, 1.233, 7.0], [-8.305, 4.932, 7.0], [-7.119, 2.466, 7.0], [-11.865, 0.0, 7.0], [-10.678, 3.699, 7.0], [-9.492, 1.233, 7.0], [-14.238, 4.932, 7.0], [-13.051, 2.466, 7.0]]}, "structure_after_dft": {"cell_A": [[0.0, 6.165, 0.0], [-17.797, 0.0, 0.0], [0.0, 0.0, 25.123]], "symbols": ["As", "As", "As", "As", "As", "As", "As", "As", "As", "As", "As", "As", "As", "As", "As", "As", "As", "As", "As", "As", "Rh", "Rh", "Rh", "Rh", "Rh", "Rh", "Rh", "Rh", "Rh", "Rh", "Rh", "Rh", "Rh", "Rh", "Rh", "Rh", "Rh", "Rh", "Rh", "Rh", "Rh", "Rh", "Rh", "Rh", "Rh", "Rh", "Rh", "Rh", "Rh", "Rh", "Rh", "Rh", "Rh", "Rh", "Rh", "Rh", "Rh", "Rh", "Rh", "Rh", "Rh", "Rh", "Rh", "Rh", "Rh", "Rh", "Rh", "Rh", "Rh", "Rh", "Rh", "Rh", "Rh", "Rh", "Rh", "Rh", "Rh", "Rh", "Rh", "Rh", "Rh", "Rh", "Rh", "Rh", "Rh", "Rh", "Rh", "Rh", "Rh", "Rh", "Rh", "Rh", "Rh", "Rh", "Rh"], "positions_A": [[-30.571, 5.064, 16.46], [-28.789, 6.145, 17.854], [-32.194, 8.112, 16.527], [-30.439, 9.228, 17.885], [-27.038, 4.962, 16.581], [-25.254, 5.993, 17.97], [-28.755, 8.156, 16.282], [-27.099, 9.116, 18.007], [-23.43, 4.984, 16.535], [-21.77, 5.985, 18.083], [-25.325, 8.076, 16.66], [-23.558, 9.109, 18.013], [-19.982, 4.926, 16.761], [-18.026, 5.91, 17.822], [-21.763, 8.05, 16.686], [-20.008, 9.041, 18.112], [-16.068, 5.577, 15.957], [-14.506, 6.081, 17.921], [-18.369, 7.986, 16.584], [-16.43, 9.321, 17.17], [-2.374, 4.935, 14.426], [-1.202, 2.482, 14.401], [-0.056, 0.03, 14.437], [-4.748, 3.714, 14.46], [-3.554, 1.232, 14.434], [-8.294, 4.933, 14.404], [-7.11, 2.474, 14.412], [-5.926, 0.01, 14.423], [-10.678, 3.707, 14.45], [-9.482, 1.23, 14.426], [-14.214, 4.893, 14.415], [-13.044, 2.45, 14.474], [-11.855, 0.006, 14.446], [-16.613, 3.634, 14.67], [-15.428, 1.222, 14.418], [-1.78, 0.616, 12.59], [-0.593, 4.316, 12.59], [-17.204, 1.85, 12.59], [-4.153, 5.549, 12.59], [-2.966, 3.082, 12.59], [-7.712, 0.616, 12.59], [-6.526, 4.316, 12.59], [-5.339, 1.85, 12.59], [-10.085, 5.549, 12.59], [-8.898, 3.082, 12.59], [-13.644, 0.616, 12.59], [-12.458, 4.316, 12.59], [-11.272, 1.85, 12.59], [-16.017, 5.549, 12.59], [-14.831, 3.082, 12.59], [-1.186, 2.466, 10.705], [-17.797, 0.0, 10.705], [-16.611, 3.699, 10.705], [-3.559, 1.233, 10.705], [-2.373, 4.932, 10.705], [-7.119, 2.466, 10.705], [-5.932, 0.0, 10.705], [-4.746, 3.699, 10.705], [-9.492, 1.233, 10.705], [-8.305, 4.932, 10.705], [-13.051, 2.466, 10.705], [-11.865, 0.0, 10.705], [-10.678, 3.699, 10.705], [-15.424, 1.233, 10.705], [-14.238, 4.932, 10.705], [-0.593, 4.316, 8.813], [-17.204, 1.85, 8.813], [-16.017, 5.549, 8.813], [-2.966, 3.082, 8.813], [-1.78, 0.616, 8.813], [-6.526, 4.316, 8.813], [-5.339, 1.85, 8.813], [-4.153, 5.549, 8.813], [-8.898, 3.082, 8.813], [-7.712, 0.616, 8.813], [-12.458, 4.316, 8.813], [-11.272, 1.85, 8.813], [-10.085, 5.549, 8.813], [-14.831, 3.082, 8.813], [-13.644, 0.616, 8.813], [0.0, 0.0, 7.017], [-16.611, 3.699, 7.017], [-15.424, 1.233, 7.017], [-2.373, 4.932, 7.017], [-1.186, 2.466, 7.017], [-5.932, 0.0, 7.017], [-4.746, 3.699, 7.017], [-3.559, 1.233, 7.017], [-8.305, 4.932, 7.017], [-7.119, 2.466, 7.017], [-11.865, 0.0, 7.017], [-10.678, 3.699, 7.017], [-9.492, 1.233, 7.017], [-14.238, 4.932, 7.017], [-13.051, 2.466, 7.017]]}}, {"contact_thickness": "6 planes", "contact_strains": [0.0295, -0.0094], "area_A2": 109.72, "weight": 0.5, "values": {"electron_barrier_eV": 0.958, "hole_barrier_eV": 1.147, "work_function_of_slab_underside_eV": 5.185, "vacuum_level_change_on_adding_sheet_eV": -0.567, "rigid_work_of_separation_J_per_m2": 2.872, "spacing_between_outer_planes_A": 1.998}, "largest_force_eV_per_A": 0.021, "structure_from_learned_potential": {"cell_A": [[0.0, 6.165, 0.0], [-17.797, 0.0, 0.0], [0.0, 0.0, 27.013]], "symbols": ["As", "As", "As", "As", "As", "As", "As", "As", "As", "As", "As", "As", "As", "As", "As", "As", "As", "As", "As", "As", "Rh", "Rh", "Rh", "Rh", "Rh", "Rh", "Rh", "Rh", "Rh", "Rh", "Rh", "Rh", "Rh", "Rh", "Rh", "Rh", "Rh", "Rh", "Rh", "Rh", "Rh", "Rh", "Rh", "Rh", "Rh", "Rh", "Rh", "Rh", "Rh", "Rh", "Rh", "Rh", "Rh", "Rh", "Rh", "Rh", "Rh", "Rh", "Rh", "Rh", "Rh", "Rh", "Rh", "Rh", "Rh", "Rh", "Rh", "Rh", "Rh", "Rh", "Rh", "Rh", "Rh", "Rh", "Rh", "Rh", "Rh", "Rh", "Rh", "Rh", "Rh", "Rh", "Rh", "Rh", "Rh", "Rh", "Rh", "Rh", "Rh", "Rh", "Rh", "Rh", "Rh", "Rh", "Rh", "Rh", "Rh", "Rh", "Rh", "Rh", "Rh", "Rh", "Rh", "Rh", "Rh", "Rh", "Rh", "Rh", "Rh", "Rh"], "positions_A": [[-31.488, 6.739, 18.11], [-29.812, 7.671, 19.852], [-33.528, 9.743, 18.461], [-31.616, 10.804, 19.621], [-28.135, 6.594, 18.381], [-26.326, 7.648, 19.775], [-29.824, 9.64, 18.349], [-28.036, 10.72, 19.776], [-24.47, 6.593, 18.534], [-22.78, 7.646, 20.013], [-26.192, 9.724, 18.331], [-24.577, 10.72, 19.973], [-21.005, 6.65, 18.558], [-19.243, 7.671, 19.952], [-22.787, 9.689, 18.635], [-20.988, 10.743, 19.935], [-17.497, 6.59, 18.582], [-15.552, 7.621, 19.705], [-19.24, 9.728, 18.471], [-17.478, 10.694, 19.947], [-2.355, 4.931, 16.36], [-1.185, 2.468, 16.32], [-0.0, 0.0, 16.303], [-4.741, 3.699, 16.316], [-3.559, 1.228, 16.322], [-8.308, 4.939, 16.298], [-7.125, 2.48, 16.342], [-5.934, 0.004, 16.317], [-10.684, 3.698, 16.314], [-9.483, 1.24, 16.285], [-14.244, 4.935, 16.322], [-13.076, 2.449, 16.344], [-11.87, -0.009, 16.359], [-16.61, 3.69, 16.285], [-15.422, 1.217, 16.303], [-1.78, 0.616, 14.47], [-0.593, 4.316, 14.47], [-17.204, 1.85, 14.47], [-4.153, 5.549, 14.47], [-2.966, 3.082, 14.47], [-7.712, 0.616, 14.47], [-6.526, 4.316, 14.47], [-5.339, 1.85, 14.47], [-10.085, 5.549, 14.47], [-8.898, 3.082, 14.47], [-13.644, 0.616, 14.47], [-12.458, 4.316, 14.47], [-11.272, 1.85, 14.47], [-16.017, 5.549, 14.47], [-14.831, 3.082, 14.47], [-1.186, 2.466, 12.589], [-17.797, 0.0, 12.589], [-16.611, 3.699, 12.589], [-3.559, 1.233, 12.589], [-2.373, 4.932, 12.589], [-7.119, 2.466, 12.589], [-5.932, 0.0, 12.589], [-4.746, 3.699, 12.589], [-9.492, 1.233, 12.589], [-8.305, 4.932, 12.589], [-13.051, 2.466, 12.589], [-11.865, 0.0, 12.589], [-10.678, 3.699, 12.589], [-15.424, 1.233, 12.589], [-14.238, 4.932, 12.589], [-0.593, 4.316, 10.686], [-17.204, 1.85, 10.686], [-16.017, 5.549, 10.686], [-2.966, 3.082, 10.686], [-1.78, 0.616, 10.686], [-6.526, 4.316, 10.686], [-5.339, 1.85, 10.686], [-4.153, 5.549, 10.686], [-8.898, 3.082, 10.686], [-7.712, 0.616, 10.686], [-12.458, 4.316, 10.686], [-11.272, 1.85, 10.686], [-10.085, 5.549, 10.686], [-14.831, 3.082, 10.686], [-13.644, 0.616, 10.686], [0.0, 0.0, 8.794], [-16.611, 3.699, 8.794], [-15.424, 1.233, 8.794], [-2.373, 4.932, 8.794], [-1.186, 2.466, 8.794], [-5.932, 0.0, 8.794], [-4.746, 3.699, 8.794], [-3.559, 1.233, 8.794], [-8.305, 4.932, 8.794], [-7.119, 2.466, 8.794], [-11.865, 0.0, 8.794], [-10.678, 3.699, 8.794], [-9.492, 1.233, 8.794], [-14.238, 4.932, 8.794], [-13.051, 2.466, 8.794], [-17.204, 1.85, 7.0], [-16.017, 5.549, 7.0], [-14.831, 3.082, 7.0], [-1.78, 0.616, 7.0], [-0.593, 4.316, 7.0], [-5.339, 1.85, 7.0], [-4.153, 5.549, 7.0], [-2.966, 3.082, 7.0], [-7.712, 0.616, 7.0], [-6.526, 4.316, 7.0], [-11.272, 1.85, 7.0], [-10.085, 5.549, 7.0], [-8.898, 3.082, 7.0], [-13.644, 0.616, 7.0], [-12.458, 4.316, 7.0]]}, "structure_after_dft": {"cell_A": [[0.0, 6.165, 0.0], [-17.797, 0.0, 0.0], [0.0, 0.0, 27.013]], "symbols": ["As", "As", "As", "As", "As", "As", "As", "As", "As", "As", "As", "As", "As", "As", "As", "As", "As", "As", "As", "As", "Rh", "Rh", "Rh", "Rh", "Rh", "Rh", "Rh", "Rh", "Rh", "Rh", "Rh", "Rh", "Rh", "Rh", "Rh", "Rh", "Rh", "Rh", "Rh", "Rh", "Rh", "Rh", "Rh", "Rh", "Rh", "Rh", "Rh", "Rh", "Rh", "Rh", "Rh", "Rh", "Rh", "Rh", "Rh", "Rh", "Rh", "Rh", "Rh", "Rh", "Rh", "Rh", "Rh", "Rh", "Rh", "Rh", "Rh", "Rh", "Rh", "Rh", "Rh", "Rh", "Rh", "Rh", "Rh", "Rh", "Rh", "Rh", "Rh", "Rh", "Rh", "Rh", "Rh", "Rh", "Rh", "Rh", "Rh", "Rh", "Rh", "Rh", "Rh", "Rh", "Rh", "Rh", "Rh", "Rh", "Rh", "Rh", "Rh", "Rh", "Rh", "Rh", "Rh", "Rh", "Rh", "Rh", "Rh", "Rh", "Rh", "Rh"], "positions_A": [[-31.39, 6.799, 17.671], [-30.229, 7.35, 19.817], [-34.131, 9.464, 18.538], [-32.082, 10.655, 19.079], [-28.41, 6.36, 18.423], [-26.614, 7.454, 19.724], [-30.059, 9.409, 18.438], [-28.282, 10.493, 19.784], [-24.939, 6.258, 18.369], [-23.228, 7.336, 19.87], [-26.604, 9.417, 18.103], [-24.982, 10.462, 19.868], [-21.458, 6.332, 18.426], [-19.818, 7.405, 19.94], [-23.289, 9.363, 18.484], [-21.519, 10.446, 19.844], [-18.125, 6.275, 18.599], [-15.974, 7.2, 19.181], [-19.723, 9.451, 18.45], [-18.067, 10.44, 20.014], [-2.394, 4.934, 16.382], [-1.184, 2.465, 16.305], [-0.021, -0.012, 16.282], [-4.744, 3.7, 16.29], [-3.56, 1.254, 16.291], [-8.307, 4.954, 16.336], [-7.121, 2.466, 16.358], [-5.918, -0.004, 16.298], [-10.679, 3.676, 16.373], [-9.484, 1.23, 16.352], [-14.281, 4.82, 16.531], [-13.061, 2.488, 16.276], [-11.811, -0.066, 16.298], [-16.644, 3.735, 16.269], [-15.591, 1.275, 16.643], [-1.78, 0.616, 14.471], [-0.593, 4.316, 14.471], [-17.204, 1.85, 14.471], [-4.153, 5.549, 14.471], [-2.966, 3.082, 14.471], [-7.712, 0.616, 14.471], [-6.526, 4.316, 14.471], [-5.339, 1.85, 14.471], [-10.085, 5.549, 14.471], [-8.898, 3.082, 14.471], [-13.644, 0.616, 14.471], [-12.458, 4.316, 14.471], [-11.272, 1.85, 14.471], [-16.017, 5.549, 14.471], [-14.831, 3.082, 14.471], [-1.186, 2.466, 12.609], [-17.797, 0.0, 12.609], [-16.611, 3.699, 12.609], [-3.559, 1.233, 12.609], [-2.373, 4.932, 12.609], [-7.119, 2.466, 12.609], [-5.932, 0.0, 12.609], [-4.746, 3.699, 12.609], [-9.492, 1.233, 12.609], [-8.305, 4.932, 12.609], [-13.051, 2.466, 12.609], [-11.865, 0.0, 12.609], [-10.678, 3.699, 12.609], [-15.424, 1.233, 12.609], [-14.238, 4.932, 12.609], [-0.593, 4.316, 10.713], [-17.204, 1.85, 10.713], [-16.017, 5.549, 10.713], [-2.966, 3.082, 10.713], [-1.78, 0.616, 10.713], [-6.526, 4.316, 10.713], [-5.339, 1.85, 10.713], [-4.153, 5.549, 10.713], [-8.898, 3.082, 10.713], [-7.712, 0.616, 10.713], [-12.458, 4.316, 10.713], [-11.272, 1.85, 10.713], [-10.085, 5.549, 10.713], [-14.831, 3.082, 10.713], [-13.644, 0.616, 10.713], [0.0, 0.0, 8.83], [-16.611, 3.699, 8.83], [-15.424, 1.233, 8.83], [-2.373, 4.932, 8.83], [-1.186, 2.466, 8.83], [-5.932, 0.0, 8.83], [-4.746, 3.699, 8.83], [-3.559, 1.233, 8.83], [-8.305, 4.932, 8.83], [-7.119, 2.466, 8.83], [-11.865, 0.0, 8.83], [-10.678, 3.699, 8.83], [-9.492, 1.233, 8.83], [-14.238, 4.932, 8.83], [-13.051, 2.466, 8.83], [-17.204, 1.85, 7.037], [-16.017, 5.549, 7.037], [-14.831, 3.082, 7.037], [-1.78, 0.616, 7.037], [-0.593, 4.316, 7.037], [-5.339, 1.85, 7.037], [-4.153, 5.549, 7.037], [-2.966, 3.082, 7.037], [-7.712, 0.616, 7.037], [-6.526, 4.316, 7.037], [-11.272, 1.85, 7.037], [-10.085, 5.549, 7.037], [-8.898, 3.082, 7.037], [-13.644, 0.616, 7.037], [-12.458, 4.316, 7.037]]}}], "notes_on_the_results": {"notes": ["in the first cell, the atoms of the sheet's lowest plane lie from 1.51 to 2.31 Å over the contact's top plane, and the barriers are means over places that differ by up to 0.19 eV", "in the second cell, the atoms of the sheet's lowest plane lie from 1.32 to 2.25 Å over the contact's top plane, and the barriers are means over places that differ by up to 0.22 eV", "a bond in the sheet has changed by over 10%, so the barriers only say where the free sheet's edges would lie"]}, "run_times": ["starting structure from the learned potential PET-MAD, 2 runs (95 to 110 atoms): 101 to 130 s each on 16 vCPUs (AMD EPYC).", "r²SCAN+rVV10 relaxation in our DFT code (95 atoms): 5,483 s on 16 vCPUs (AMD EPYC).", "r²SCAN+rVV10 single point in our DFT code, 2 runs (95 to 110 atoms): 95 to 202 s each on 60 vCPUs (AMD EPYC).", "r²SCAN+rVV10 single points on the whole and its two parts in our DFT code (95 atoms): 586 s on 16 vCPUs (AMD EPYC).", "r²SCAN+rVV10 relaxation in our DFT code (110 atoms): 3,451 s on 60 vCPUs (AMD EPYC).", "r²SCAN+rVV10 single points on the whole and its two parts in our DFT code (110 atoms): 314 s on 60 vCPUs (Intel Xeon)."]}